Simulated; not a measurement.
{"formula": "BaZrO3", "space_group": "Pm-3m", "property": "thermal expansion", "method": {"name": "harmonic phonons by finite displacements in r²SCAN", "program": "Our DFT code for the forces and phonopy 4.13 for the interpolation, with our own scripts for the force constants and sums", "known_error": "In our tests of r²SCAN, 11 of 136 crystals with a measured structure had an imaginary mode, and in 7 crystals whose lowest mode was at 20i to 73i cm⁻¹, VASP's lay within 9 cm⁻¹ of it."}, "notes": ["The remaining notes are on the crystal's structure and ground state.", "The gap in r²SCAN is typically 20 to 30% too narrow, by our tests."], "caution": "Some of these results are doubtful; see the notes after them.", "values": {"mean_linear_expansion_at_300_K_1e-6_per_K": null}, "structure": {"cell": {"a": 4.205}, "sites": [["Ba", "1a", 0, 0, 0], ["Zr", "1b", 0.5, 0.5, 0.5], ["O", "3c", 0, 0.5, 0.5]], "relaxed_in": "r²SCAN", "starting_structure": "a measured one from the Crystallography Open Database"}, "ground_state": {"method": "r²SCAN", "program": "our DFT code", "energy_above_hull_meV_per_atom": 0, "magnetic_order": "none"}, "notes_on_the_results": {"notes": ["No expansion was calculated, since the quasi-harmonic approximation needs every phonon to be real.", "There are imaginary modes at 1 of the 14 wavevectors that were calculated. The lowest calculated mode is 22i cm⁻¹ at R. It has 100% of its kinetic energy on O. O moves furthest. So the crystal would probably distort at 0 K, unless zero-point motion prevents it. Heat can make such a structure stable, which harmonic phonons can't show."]}, "run_times": {"this_property": ["Our DFT code, r²SCAN single point, 25 runs: from 7 s (5 atoms, 128 k-points) to 24 s (20 atoms, 32 k-points) on 4 vCPUs (AMD EPYC), summing to 7.7 min.", "Our DFT code, r²SCAN single point, 14 runs (40 atoms, 16 k-points): 11 to 18 s each on 16 vCPUs (AMD EPYC), summing to 3.5 min.", "Our DFT code, r²SCAN DFPT permittivity and Born charges with their ground state (5 atoms, 128 k-points, further k-points of its own for the field's response): 9 s on 4 vCPUs (Intel Xeon).", "phonopy, phonon spectrum and thermal properties from given force constants (5 atoms): 3 s on 4 vCPUs (AMD EPYC).", "phonopy, phonon density of states from given force constants (5 atoms): 4 s on 4 vCPUs (Intel Xeon).", "Together these used 87 vCPU-minutes."]}}